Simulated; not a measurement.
{"formula": "CsLiRe2O8", "space_group": "P-3m1", "property": "refractive index and optical absorption", "method": {"name": "r²SCAN by independent particles, moved to HSE06's gap, without excitons, local fields, phonons or spin–orbit coupling", "program": "dft", "known_error": "In our tests on 54 crystals with direct gaps over 1.2 eV, it missed the refractive index measured below the gap by 3% on average, while Abbe numbers were about a quarter too high, and absorption near the edge was often only half the measured."}, "notes": ["If p, d or f levels of Re form a band edge, spin–orbit coupling mixes them, which can brighten a weak or forbidden transition, though not one that parity forbids.", "The onsets share the error of HSE06's gap. In our tests on 35 oxides of early transition metals to which it gave over 4 eV, HSE06's gap was always wider than the measured one, mostly an edge of absorption, by 1.0 eV on average.", "The remaining notes are on the crystal's structure and ground state.", "The gap in r²SCAN is typically 20 to 30% too narrow, by our tests."], "structure": {"cell": {"a": 5.807, "c": 7.869}, "sites": [["Cs", "1a", 0, 0, 0], ["Li", "1b", 0, 0, 0.5], ["Re", "2d", "1/3", "2/3", 0.2734], ["O", "2d", "1/3", "2/3", 0.0534], ["O", "6i", 0.1704, 0.8296, 0.3425]], "relaxed_in": "r²SCAN", "starting_structure": "a calculated one from the Alexandria database"}, "values": {"refractive_index_at_long_wavelengths": 1.77, "electronic_permittivity": 3.12, "refractive_index_at_589_nm": 1.8, "refractive_index_at_589_nm_by_polarisation": {"across c": 1.8, "along c": 1.79}, "birefringence_at_long_wavelengths": 0.011, "birefringence_at_589_nm": 0.012, "abbe_number": 32, "onset_of_direct_absorption_at_1_per_μm_eV": 5.92, "onset_above_band_gap_eV": 0.1, "onset_of_direct_absorption_at_10_per_μm_eV": 6.0, "direct_absorption_at_589_nm_per_μm": 0, "efficiency_of_an_ideal_solar_cell_0.5_μm_thick_by_direct_absorption_percent": 0.0}, "ground_state": {"method": "r²SCAN", "program": "dft", "energy_above_hull_meV_per_atom": 12, "magnetic_order": "none"}, "notes_on_the_results": {"notes": ["Every transition is moved up by 1.09 eV, which makes the least direct gap 5.82 eV, as in HSE06. That is also its band gap.", "The transition across r²SCAN's least direct gap, at Γ, is forbidden or nearly so: its Kane energy 2|p|²/m is under 0.01 eV. The first transition at that point whose mean Kane energy is 1 eV or more lies 0.25 eV higher.", "The polarisations' onsets lie close together: their spread, from where one reaches 1 per μm to where all do, is 0.07 eV.", "Up to 13 eV, the mean ε₂, smoothed by 0.1 eV, has peaks of 6.3 at 6.3 eV, 4.3 at 8.7 eV, 4.4 at 10.5 eV and 3.7 at 11.9 eV."]}, "run_times": {"this_property": ["HSE06 single point with band energies (12 atoms, 36 k-points, bands at 4 k-points): 20 s on 16 vCPUs (Intel Xeon).", "r²SCAN single point with independent-particle optics (12 atoms, 100 k-points, 101 bands, k·p interpolation between the k-points): 46 s on 4 vCPUs (Intel Xeon).", "r²SCAN single point with independent-particle optics (12 atoms, 100 k-points, 1 k-point for the optics, 37 empty bands): 15 s on 4 vCPUs (Intel Xeon).", "Together these used 9.4 vCPU-minutes."]}}